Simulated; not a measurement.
{"subject": "A step of wet etching: the Si–N bond of Si(SiH₃)(NH₂)₂–NHSiH₃, attacked in water by H₃O⁺ (hydrolysis), with 3 further water molecules", "context": "The cluster is a free molecule that stands for one site of silicon-rich nitride, with no lattice to hold it. The etchant is met in acid baths. Clusters and etchants are crossed systematically, so this needn't be a workable etch, and one step's rate isn't a film's etch rate.", "cluster_smiles": "N[Si:1](N)([SiH3])[NH:2][SiH3]", "etchant_smiles": "[OH3+:3]", "numbered_atoms": "1 is the centre, 2 leaves it, and 3 or an atom like it attacks. Protons on N, O, S and halogens are free to move, so the names are of the starting forms.", "total_charge": 1, "method": {"search": "A learned potential (OrbMol-v2), with a correction for the solvent that we fitted to DFT, searched at random for the complexes, intermediates and saddles, with protons passing directly or by way of the other molecules. It kept only paths on which the named etchant breaks the named bond, though a water may bind the centre too, and which leave the cluster's other bonds whole. So an attack by another of the molecules, on another bond or on a capping group may be faster. Most of that search ran on a quicker network that we taught to copy the potential, which then refined the lowest. All structures are closed shells, so no path by way of radicals, or of the solid's own electrons and holes, was searched.", "structures_and_vibrations": "B3LYP-D4 in PySCF, in a C-PCM continuum of water with SMD's radii (but at least 2 Å for metals), then converged the lowest candidates, followed each saddle downhill to both its ends by relaxations in short steps, and gave the vibrations, by differences of its forces. Its basis is def2-SVP on H to F, and def2-TZVP on heavier atoms without the main groups' f functions, with diffuse functions on N, chalcogens and halogens. Every structure, vibration and energy here is from DFT or beyond. ", "energies": "Final energies are single points by PySCF, in the def2-TZVPD basis with density fitting, in SMD's continuum of water at 25 °C, with SMD18's radii for Br and I and at least 2 Å for each metal. Elements past Kr have def2's scalar-relativistic core potentials, and there is no other relativity, no spin–orbit coupling and no counterpoise correction. The second continuum is C-PCM, with 1.2 times the van der Waals radii (1.32 Å for H, and at least 2.4 Å for metals) and no surface tensions. The values in a vacuum are on the same structures. There most ions with two or more negative charges don't bind their last electrons, which only the basis holds in. CCSD(T) is a composite estimate of its basis limit in a vacuum, with ωB97M-V's solvation energy added: Hartree–Fock in quadruple zeta, MP2's correlation extrapolated from triple and quadruple zeta (both by PySCF), and Psi4's DLPNO-CCSD(T) less its local MP2 in triple zeta, with its normal cut-offs, but for a tight one on pairs and looser ones on triples. The bases are jun-cc-pV(n+d)Z for H, B to F and Al to Cl, cc-pwCVnZ for the d block, and aug-cc-pwCVnZ less its highest diffuse shell for the heavier p block, with core potentials from Cu on. The d block's outer cores and the heavier p block's d shells are correlated, and other cores are frozen. On 14 small reactions of ours, the local approximation was 0.014 eV (0.6% of their mean size) from canonical CCSD(T) on average, and at most 0.04 eV (3%), and bound every complex a little too weakly.", "charges_and_bond_orders": "Charges, Wiberg's bond orders (both in intrinsic atomic orbitals) and frontier levels are ωB97M-V's in SMD. Atoms are numbered by their lines in that point's own structure, and angles are in degrees.", "free_energies": "A free energy adds to each method's energy the zero-point and thermal terms of a rigid rotor and harmonic oscillator, with Grimme's free-rotor entropy for soft modes, at 1 mol/L. Each state is the lowest arrangement that was found for it, with no symmetry number or entropy of conformers, so values are for one bond. Changes of conformer and of hydrogen bonds, the moves of protons away from an intermediate's centre or within the reactants' and products' complexes, and a metal's uptake of water are all taken to be fast.", "barriers_and_rates": "The barrier is the largest rise in free energy along the path, from the separate reactants, their complex, or any intermediate that is reached before that rise's top. B3LYP-D4, with estimated thermal terms, judges which minima off the path are so reached. But where such a minimum seemed deep enough to raise the barrier, and its way in lay within about 30 kJ/mol of that top, ωB97M-V at 25 °C settles it for all methods. Every method's barrier is along the path that is lowest by ωB97M-V, which needn't be its own lowest. Rates are Eyring's, with no tunnelling or recrossing. The continuum is that of pure water at 25 °C at every temperature, which is a rough stand-in for a hot or concentrated bath, and its own entropy is counted in the energy. Bringing molecules together costs a gas's entropy here, so a barrier from the separate reactants probably grows too fast with temperature, by roughly 15 kJ/mol in 100 K, and these rates give no reliable activation energy."}, "known_errors": "These calculations missed their check against measurements, in every method. On 31 measured rates of molecules in water, ωB97M-V's barriers are 13 kJ/mol (17%) off on average, which is over a hundredfold in rate. It orders 49 of 53 clearly different pairs of molecules' rates rightly, but its differences are about as far off as the measured ones are large. Against 19 etch rates of Si, Ge and their compounds, each taken as one site's barrier, it's 27 kJ/mol (30%) off, and orders only 16 of 21 clear pairs rightly, so it doesn't predict selectivities. Its 22 activation energies are 30 kJ/mol (51%) too low on average. No molecule tested an oxidation, fluoride's attack on Si, or any bond of Si or Ge but Si–O, and nothing tested HfO₂, ZrO₂, a low-k film or any III–V compound but AlN. For Si–N bonds, ωB97M-V's barriers are 38 kJ/mol (40%) too low on average against six etch rates of silicon nitride, and they wrongly make it faster than silica in dilute HF. Water's own path also runs in such a bath, so a barrier above water's doesn't mean that this etchant slows the step. In our own tests, three new searches in place of the one, with an earlier and less thorough way of following them up, moved 102 barriers by 4 kJ/mol (6%) on average, 13 of them by over 10, and by at most 26. Converging and vibrating the structures again in a triple-zeta basis on every atom moved 21 smaller cases' barriers by 1.2 kJ/mol (1.4%) on average, and by at most 4. The forces leave out the grid's response. Adding it, on a finer grid, moved 34 structures' free energies by 0.3 kJ/mol on average (0.4% of a typical barrier), and by at most 3.", "separate_reactants": {"about": "The zero of every level is the cluster alone at 1 mol/L, and the etchant together with its waters at 1 mol/L, each in the continuum.", "cluster": {"centre": "Si2", "centre's_charge": 1.38, "centre's_neighbours": [{"atoms": "Si2–N5", "group": "NH(Si), which leaves", "length_ang": 1.729, "bond_order": 0.77, "charge": -1.19, "hydrogen_bonds_accepted": 0}, {"atoms": "Si2–N1", "group": "NH₂", "length_ang": 1.723, "bond_order": 0.83, "charge": -1.04, "hydrogen_bonds_accepted": 0, "angle_from_the_leaving_atom": 106}, {"atoms": "Si2–N3", "group": "NH₂", "length_ang": 1.726, "bond_order": 0.81, "charge": -1.04, "hydrogen_bonds_accepted": 0, "angle_from_the_leaving_atom": 103}, {"atoms": "Si2–Si4", "group": "SiH₃", "length_ang": 2.352, "bond_order": 0.91, "charge": 0.29, "angle_from_the_leaving_atom": 114}], "highest_filled_eV": -9.149, "lowest_empty_eV": 0.913}, "etchant_with_its_waters": {"molecules": "H₃O⁺ + 3 H₂O", "highest_filled_eV": -12.24, "imaginary_modes_counted_as_real_per_cm": ["30i"]}}, "mechanism": "associative: the centre takes a new group, and the bond breaks afterwards", "lowest_path_found": [{"point": "the reactants' complex", "molecules": "Si₃H₁₂N₃⁺ + 4 H₂O", "free_energy_at_25_C_kJ_per_mol": {"ωB97M-V": -11.5, "PBE0-D3(BJ)": -20.4, "r²SCAN-D4": -15.0, "LC-ωPBE-D3(BJ)": -15.0, "ωB97M-V in C-PCM": -17.4}, "energy_without_thermal_terms_by_ωB97M-V_kJ_per_mol": -83.1, "centre": "Si2", "centre's_charge": 1.36, "centre's_neighbours": [{"atoms": "Si2–N5", "group": "NH(Si), which leaves", "length_ang": 1.702, "bond_order": 0.89, "charge": -1.17, "hydrogen_bonds_accepted": 0}, {"atoms": "Si2–N1", "group": "NH₂", "length_ang": 1.729, "bond_order": 0.81, "charge": -1.0, "hydrogen_bonds_accepted": 1, "angle_from_the_leaving_atom": 109}, {"atoms": "Si2–N3", "group": "NH₃", "length_ang": 1.84, "bond_order": 0.59, "charge": -0.8, "hydrogen_bonds_accepted": 0, "angle_from_the_leaving_atom": 109}, {"atoms": "Si2–Si4", "group": "SiH₃", "length_ang": 2.348, "bond_order": 0.93, "charge": 0.35, "angle_from_the_leaving_atom": 114}]}, {"point": "saddle 1", "what": "Between the two ends of its descents, Si2–O10 forms.", "unstable_mode_per_cm": "59i", "that_mode_mostly_changes": ["Si2–O10"], "free_energy_at_25_C_kJ_per_mol": {"ωB97M-V": 0.5, "PBE0-D3(BJ)": 2.1, "r²SCAN-D4": 1.3, "LC-ωPBE-D3(BJ)": 1.3, "ωB97M-V in C-PCM": -3.7}, "energy_without_thermal_terms_by_ωB97M-V_kJ_per_mol": -80.3, "centre": "Si2", "centre's_charge": 1.33, "centre's_neighbours": [{"atoms": "Si2–N5", "group": "NH(Si), which leaves", "length_ang": 1.711, "bond_order": 0.84, "charge": -1.17, "hydrogen_bonds_accepted": 0}, {"atoms": "Si2–N1", "group": "NH₃", "length_ang": 1.888, "bond_order": 0.56, "charge": -0.77, "hydrogen_bonds_accepted": 0, "angle_from_the_leaving_atom": 98}, {"atoms": "Si2–N3", "group": "NH₂", "length_ang": 1.735, "bond_order": 0.8, "charge": -0.99, "hydrogen_bonds_accepted": 1, "angle_from_the_leaving_atom": 118}, {"atoms": "Si2–Si4", "group": "SiH₃", "length_ang": 2.343, "bond_order": 0.93, "charge": 0.36, "angle_from_the_leaving_atom": 116}, {"atoms": "Si2–O10", "group": "OH₂", "length_ang": 2.563, "bond_order": 0.12, "charge": -0.76, "hydrogen_bonds_accepted": 0, "angle_from_the_leaving_atom": 80}]}, {"point": "intermediate 1", "what": "an adduct", "molecules": "Si₃H₁₄N₃O⁺ + 3 H₂O", "free_energy_at_25_C_kJ_per_mol": {"ωB97M-V": -15.0, "PBE0-D3(BJ)": -17.1, "r²SCAN-D4": -18.8, "LC-ωPBE-D3(BJ)": -18.9, "ωB97M-V in C-PCM": -16.3}, "energy_without_thermal_terms_by_ωB97M-V_kJ_per_mol": -96.2, "centre": "Si2", "centre's_charge": 1.35, "centre's_neighbours": [{"atoms": "Si2–N5", "group": "NH(Si), which leaves", "length_ang": 1.733, "bond_order": 0.79, "charge": -1.17, "hydrogen_bonds_accepted": 0}, {"atoms": "Si2–N1", "group": "NH₃", "length_ang": 2.014, "bond_order": 0.44, "charge": -0.77, "hydrogen_bonds_accepted": 0, "angle_from_the_leaving_atom": 90}, {"atoms": "Si2–N3", "group": "NH₂", "length_ang": 1.745, "bond_order": 0.78, "charge": -1.0, "hydrogen_bonds_accepted": 1, "angle_from_the_leaving_atom": 120}, {"atoms": "Si2–Si4", "group": "SiH₃", "length_ang": 2.358, "bond_order": 0.9, "charge": 0.3, "angle_from_the_leaving_atom": 119}, {"atoms": "Si2–O10", "group": "OH₂", "length_ang": 1.917, "bond_order": 0.4, "charge": -0.72, "hydrogen_bonds_accepted": 0, "angle_from_the_leaving_atom": 90}], "imaginary_modes_counted_as_real_per_cm": ["78i"]}, {"point": "saddle 2", "what": "Between the two ends of its descents, H22 moves from O10 to O7.", "unstable_mode_per_cm": "272i", "that_mode_mostly_changes": ["O10–H22", "O7–H22"], "free_energy_at_25_C_kJ_per_mol": {"ωB97M-V": -6.3, "PBE0-D3(BJ)": -15.2, "r²SCAN-D4": -19.5, "LC-ωPBE-D3(BJ)": -12.6, "ωB97M-V in C-PCM": -5.5}, "energy_without_thermal_terms_by_ωB97M-V_kJ_per_mol": -82.6, "note": "By ωB97M-V, with the thermal terms, it lies under a neighbouring minimum, and so is no barrier from that side.", "centre": "Si2", "centre's_charge": 1.37, "centre's_neighbours": [{"atoms": "Si2–N5", "group": "NH(Si), which leaves", "length_ang": 1.738, "bond_order": 0.77, "charge": -1.17, "hydrogen_bonds_accepted": 0}, {"atoms": "Si2–N1", "group": "NH₃", "length_ang": 2.065, "bond_order": 0.4, "charge": -0.77, "hydrogen_bonds_accepted": 0, "angle_from_the_leaving_atom": 88}, {"atoms": "Si2–N3", "group": "NH₂", "length_ang": 1.751, "bond_order": 0.76, "charge": -0.99, "hydrogen_bonds_accepted": 1, "angle_from_the_leaving_atom": 120}, {"atoms": "Si2–Si4", "group": "SiH₃", "length_ang": 2.357, "bond_order": 0.89, "charge": 0.3, "angle_from_the_leaving_atom": 119}, {"atoms": "Si2–O10", "group": "OH", "length_ang": 1.832, "bond_order": 0.47, "charge": -0.79, "hydrogen_bonds_accepted": 1, "angle_from_the_leaving_atom": 92}], "other_changing_bonds": [{"atoms": "O7–H22", "length_ang": 1.141, "bond_order": 0.49}, {"atoms": "O10–H22", "length_ang": 1.282, "bond_order": 0.35}]}, {"point": "intermediate 2", "what": "an adduct", "molecules": "Si₃H₁₃N₃O + H₃O⁺ + 2 H₂O", "free_energy_at_25_C_kJ_per_mol": {"ωB97M-V": 8.4, "PBE0-D3(BJ)": -1.8, "r²SCAN-D4": -6.0, "LC-ωPBE-D3(BJ)": 3.6, "ωB97M-V in C-PCM": 9.2}, "energy_without_thermal_terms_by_ωB97M-V_kJ_per_mol": -84.5, "centre": "Si2", "centre's_charge": 1.37, "centre's_neighbours": [{"atoms": "Si2–N5", "group": "NH(Si), which leaves", "length_ang": 1.78, "bond_order": 0.71, "charge": -1.13, "hydrogen_bonds_accepted": 1}, {"atoms": "Si2–N1", "group": "NH₂", "length_ang": 1.757, "bond_order": 0.77, "charge": -0.98, "hydrogen_bonds_accepted": 1, "angle_from_the_leaving_atom": 120}, {"atoms": "Si2–N3", "group": "NH₃", "length_ang": 2.137, "bond_order": 0.36, "charge": -0.78, "hydrogen_bonds_accepted": 0, "angle_from_the_leaving_atom": 86}, {"atoms": "Si2–Si4", "group": "SiH₃", "length_ang": 2.359, "bond_order": 0.89, "charge": 0.29, "angle_from_the_leaving_atom": 118}, {"atoms": "Si2–O8", "group": "OH", "length_ang": 1.759, "bond_order": 0.56, "charge": -0.88, "hydrogen_bonds_accepted": 1, "angle_from_the_leaving_atom": 89}]}, {"point": "saddle 3", "what": "Between the two ends of its descents, H12 moves from O7 to N5.", "unstable_mode_per_cm": "881i", "that_mode_mostly_changes": ["N5–H12", "O7–H12"], "free_energy_at_25_C_kJ_per_mol": {"ωB97M-V": 5.5, "PBE0-D3(BJ)": -6.0, "r²SCAN-D4": -10.6, "LC-ωPBE-D3(BJ)": -1.3, "ωB97M-V in C-PCM": 4.1}, "energy_without_thermal_terms_by_ωB97M-V_kJ_per_mol": -79.5, "note": "By ωB97M-V, with the thermal terms, it lies under a neighbouring minimum, and so is no barrier from that side.", "centre": "Si2", "centre's_charge": 1.36, "centre's_neighbours": [{"atoms": "Si2–N5", "group": "NH(Si), which leaves", "length_ang": 1.815, "bond_order": 0.65, "charge": -1.06, "hydrogen_bonds_accepted": 1}, {"atoms": "Si2–N1", "group": "NH₂", "length_ang": 1.748, "bond_order": 0.79, "charge": -0.98, "hydrogen_bonds_accepted": 1, "angle_from_the_leaving_atom": 119}, {"atoms": "Si2–N3", "group": "NH₃", "length_ang": 2.127, "bond_order": 0.37, "charge": -0.78, "hydrogen_bonds_accepted": 0, "angle_from_the_leaving_atom": 86}, {"atoms": "Si2–Si4", "group": "SiH₃", "length_ang": 2.358, "bond_order": 0.9, "charge": 0.31, "angle_from_the_leaving_atom": 118}, {"atoms": "Si2–O8", "group": "OH", "length_ang": 1.751, "bond_order": 0.57, "charge": -0.88, "hydrogen_bonds_accepted": 1, "angle_from_the_leaving_atom": 88}], "other_changing_bonds": [{"atoms": "N5–H12", "length_ang": 1.347, "bond_order": 0.38}, {"atoms": "O7–H12", "length_ang": 1.186, "bond_order": 0.46}]}, {"point": "intermediate 3", "what": "an adduct", "molecules": "Si₃H₁₄N₃O⁺ + 3 H₂O", "free_energy_at_25_C_kJ_per_mol": {"ωB97M-V": -42.4, "PBE0-D3(BJ)": -43.5, "r²SCAN-D4": -46.0, "LC-ωPBE-D3(BJ)": -44.8, "ωB97M-V in C-PCM": -46.9}, "energy_without_thermal_terms_by_ωB97M-V_kJ_per_mol": -133.6, "centre": "Si2", "centre's_charge": 1.38, "centre's_neighbours": [{"atoms": "Si2–N5", "group": "NH₂(Si), which leaves", "length_ang": 2.042, "bond_order": 0.4, "charge": -0.93, "hydrogen_bonds_accepted": 0}, {"atoms": "Si2–N1", "group": "NH₃", "length_ang": 1.995, "bond_order": 0.46, "charge": -0.77, "hydrogen_bonds_accepted": 0, "angle_from_the_leaving_atom": 176}, {"atoms": "Si2–N3", "group": "NH₂", "length_ang": 1.741, "bond_order": 0.79, "charge": -1.0, "hydrogen_bonds_accepted": 1, "angle_from_the_leaving_atom": 89}, {"atoms": "Si2–Si4", "group": "SiH₃", "length_ang": 2.36, "bond_order": 0.89, "charge": 0.29, "angle_from_the_leaving_atom": 92}, {"atoms": "Si2–O8", "group": "OH", "length_ang": 1.655, "bond_order": 0.74, "charge": -0.91, "hydrogen_bonds_accepted": 0, "angle_from_the_leaving_atom": 85}]}, {"point": "held point 1", "what": "No lower saddle was found for this part, in which Si2–N5 breaks. In its place this is the structure relaxed with Si2–N5 held apart, from which DFT falls to the bonded side when it's let go.", "force_left_on_that_bond_eV_per_ang": 0.1, "free_energy_at_25_C_kJ_per_mol": {"ωB97M-V": -29.8, "PBE0-D3(BJ)": -32.0, "r²SCAN-D4": -34.9, "LC-ωPBE-D3(BJ)": -29.4, "ωB97M-V in C-PCM": -36.8}, "energy_without_thermal_terms_by_ωB97M-V_kJ_per_mol": -101.6, "centre": "Si2", "centre's_charge": 1.42, "centre's_neighbours": [{"atoms": "Si2–N5", "group": "NH₂(Si), which leaves", "length_ang": 3.417, "bond_order": 0, "charge": -1.02, "hydrogen_bonds_accepted": 0}, {"atoms": "Si2–N1", "group": "NH₃", "length_ang": 1.861, "bond_order": 0.57, "charge": -0.78, "hydrogen_bonds_accepted": 0, "angle_from_the_leaving_atom": 172}, {"atoms": "Si2–N3", "group": "NH₂", "length_ang": 1.726, "bond_order": 0.79, "charge": -1.01, "hydrogen_bonds_accepted": 1, "angle_from_the_leaving_atom": 79}, {"atoms": "Si2–Si4", "group": "SiH₃", "length_ang": 2.345, "bond_order": 0.93, "charge": 0.36, "angle_from_the_leaving_atom": 67}, {"atoms": "Si2–O8", "group": "OH", "length_ang": 1.617, "bond_order": 0.86, "charge": -0.9, "hydrogen_bonds_accepted": 0, "angle_from_the_leaving_atom": 82}], "other_imaginary_modes_counted_as_real_per_cm": ["8i"]}, {"point": "the products' complex", "molecules": "Si₂H₁₁N₂O₂⁺ + SiH₅N + 2 H₂O", "free_energy_at_25_C_kJ_per_mol": {"ωB97M-V": -92.4, "PBE0-D3(BJ)": -92.5, "r²SCAN-D4": -100.6, "LC-ωPBE-D3(BJ)": -92.0, "ωB97M-V in C-PCM": -99.8}, "energy_without_thermal_terms_by_ωB97M-V_kJ_per_mol": -177.6, "centre": "Si2", "centre's_charge": 1.45, "centre's_neighbours": [{"atoms": "Si2–N5", "group": "NH₂(Si), which leaves", "length_ang": 3.921, "bond_order": 0, "charge": -1.0, "hydrogen_bonds_accepted": 1}, {"atoms": "Si2–N1", "group": "NH₃", "length_ang": 2.025, "bond_order": 0.42, "charge": -0.77, "hydrogen_bonds_accepted": 0}, {"atoms": "Si2–N3", "group": "NH₃", "length_ang": 1.976, "bond_order": 0.46, "charge": -0.77, "hydrogen_bonds_accepted": 0}, {"atoms": "Si2–Si4", "group": "SiH₃", "length_ang": 2.36, "bond_order": 0.89, "charge": 0.3}, {"atoms": "Si2–O8", "group": "OH", "length_ang": 1.679, "bond_order": 0.69, "charge": -0.88, "hydrogen_bonds_accepted": 1}, {"atoms": "Si2–O9", "group": "OH", "length_ang": 1.644, "bond_order": 0.78, "charge": -0.93, "hydrogen_bonds_accepted": 0}]}], "another_path": {"mechanism": "associative: the centre takes a new group, and the bond breaks afterwards", "points": ["the reactants' complex", "saddle 1", "intermediate 1", "saddle 2", "intermediate 2", {"point": "saddle 4", "what": "Between the two ends of its descents, H24 moves from O9 to O8 and H26 moves from O8 to N3.", "unstable_mode_per_cm": "412i", "that_mode_mostly_changes": ["O8–H24", "O9–H24"], "free_energy_at_25_C_kJ_per_mol": {"ωB97M-V": -4.8, "PBE0-D3(BJ)": -15.9, "r²SCAN-D4": -21.9, "LC-ωPBE-D3(BJ)": -11.2, "ωB97M-V in C-PCM": -5.5}, "energy_without_thermal_terms_by_ωB97M-V_kJ_per_mol": -80.9, "note": "By ωB97M-V, with the thermal terms, it lies under a neighbouring minimum, and so is no barrier from that side.", "centre": "Si2", "centre's_charge": 1.38, "centre's_neighbours": [{"atoms": "Si2–N5", "group": "NH(Si), which leaves", "length_ang": 1.74, "bond_order": 0.77, "charge": -1.17, "hydrogen_bonds_accepted": 0}, {"atoms": "Si2–N1", "group": "NH₃", "length_ang": 2.127, "bond_order": 0.36, "charge": -0.77, "hydrogen_bonds_accepted": 0, "angle_from_the_leaving_atom": 86}, {"atoms": "Si2–N3", "group": "NH₂", "length_ang": 1.768, "bond_order": 0.72, "charge": -0.97, "hydrogen_bonds_accepted": 1, "angle_from_the_leaving_atom": 119}, {"atoms": "Si2–Si4", "group": "SiH₃", "length_ang": 2.358, "bond_order": 0.89, "charge": 0.29, "angle_from_the_leaving_atom": 120}, {"atoms": "Si2–O10", "group": "OH", "length_ang": 1.768, "bond_order": 0.55, "charge": -0.88, "hydrogen_bonds_accepted": 1, "angle_from_the_leaving_atom": 95}], "other_changing_bonds": [{"atoms": "N3–H26", "length_ang": 1.628, "bond_order": 0.19}, {"atoms": "O8–H24", "length_ang": 1.268, "bond_order": 0.37}, {"atoms": "O8–H26", "length_ang": 1.037, "bond_order": 0.65}, {"atoms": "O9–H24", "length_ang": 1.157, "bond_order": 0.47}]}, {"point": "intermediate 4", "what": "an adduct", "molecules": "Si₃H₁₄N₃O⁺ + 3 H₂O", "free_energy_at_25_C_kJ_per_mol": {"ωB97M-V": -60.3, "PBE0-D3(BJ)": -62.4, "r²SCAN-D4": -65.0, "LC-ωPBE-D3(BJ)": -64.2, "ωB97M-V in C-PCM": -61.9}, "energy_without_thermal_terms_by_ωB97M-V_kJ_per_mol": -148.3, "centre": "Si2", "centre's_charge": 1.38, "centre's_neighbours": [{"atoms": "Si2–N5", "group": "NH(Si), which leaves", "length_ang": 1.75, "bond_order": 0.75, "charge": -1.17, "hydrogen_bonds_accepted": 1}, {"atoms": "Si2–N1", "group": "NH₃", "length_ang": 2.017, "bond_order": 0.44, "charge": -0.77, "hydrogen_bonds_accepted": 0, "angle_from_the_leaving_atom": 91}, {"atoms": "Si2–N3", "group": "NH₃", "length_ang": 2.017, "bond_order": 0.43, "charge": -0.77, "hydrogen_bonds_accepted": 0, "angle_from_the_leaving_atom": 90}, {"atoms": "Si2–Si4", "group": "SiH₃", "length_ang": 2.361, "bond_order": 0.89, "charge": 0.3, "angle_from_the_leaving_atom": 119}, {"atoms": "Si2–O8", "group": "OH", "length_ang": 1.653, "bond_order": 0.76, "charge": -0.92, "hydrogen_bonds_accepted": 0, "angle_from_the_leaving_atom": 120}]}, {"point": "saddle 5", "what": "Between the two ends of its descents, H12 moves from O7 to N5, H22 moves from O10 to O7 and H30 moves from O8 to O10.", "unstable_mode_per_cm": "713i", "that_mode_mostly_changes": ["N5–H12", "O7–H12"], "free_energy_at_25_C_kJ_per_mol": {"ωB97M-V": 17.1, "PBE0-D3(BJ)": 1.4, "r²SCAN-D4": -4.9, "LC-ωPBE-D3(BJ)": 5.6, "ωB97M-V in C-PCM": 28.2}, "energy_without_thermal_terms_by_ωB97M-V_kJ_per_mol": -58.9, "centre": "Si2", "centre's_charge": 1.35, "centre's_neighbours": [{"atoms": "Si2–N5", "group": "NH(Si), which leaves", "length_ang": 1.82, "bond_order": 0.64, "charge": -1.08, "hydrogen_bonds_accepted": 1}, {"atoms": "Si2–N1", "group": "NH₃", "length_ang": 2.072, "bond_order": 0.39, "charge": -0.76, "hydrogen_bonds_accepted": 0, "angle_from_the_leaving_atom": 88}, {"atoms": "Si2–N3", "group": "NH₃", "length_ang": 2.041, "bond_order": 0.41, "charge": -0.77, "hydrogen_bonds_accepted": 0, "angle_from_the_leaving_atom": 89}, {"atoms": "Si2–Si4", "group": "SiH₃", "length_ang": 2.365, "bond_order": 0.9, "charge": 0.31, "angle_from_the_leaving_atom": 118}, {"atoms": "Si2–O8", "group": "O", "length_ang": 1.597, "bond_order": 0.96, "charge": -1.05, "hydrogen_bonds_accepted": 2, "angle_from_the_leaving_atom": 117}], "other_changing_bonds": [{"atoms": "N5–H12", "length_ang": 1.392, "bond_order": 0.35}, {"atoms": "O7–H12", "length_ang": 1.152, "bond_order": 0.49}, {"atoms": "O7–H22", "length_ang": 1.047, "bond_order": 0.62}, {"atoms": "O8–H30", "length_ang": 1.543, "bond_order": 0.19}, {"atoms": "O10–H22", "length_ang": 1.488, "bond_order": 0.22}, {"atoms": "O10–H30", "length_ang": 1.027, "bond_order": 0.66}]}, {"point": "intermediate 5", "what": "an adduct", "molecules": "Si₃H₁₄N₃O⁺ + 3 H₂O", "free_energy_at_25_C_kJ_per_mol": {"ωB97M-V": -11.3, "PBE0-D3(BJ)": -17.0, "r²SCAN-D4": -19.8, "LC-ωPBE-D3(BJ)": -18.8, "ωB97M-V in C-PCM": -6.7}, "energy_without_thermal_terms_by_ωB97M-V_kJ_per_mol": -98.0, "centre": "Si2", "centre's_charge": 1.35, "centre's_neighbours": [{"atoms": "Si2–N5", "group": "NH₂(Si), which leaves", "length_ang": 2.076, "bond_order": 0.39, "charge": -0.94, "hydrogen_bonds_accepted": 0}, {"atoms": "Si2–N1", "group": "NH₃", "length_ang": 1.875, "bond_order": 0.56, "charge": -0.78, "hydrogen_bonds_accepted": 0, "angle_from_the_leaving_atom": 85}, {"atoms": "Si2–N3", "group": "NH₃", "length_ang": 2.015, "bond_order": 0.43, "charge": -0.77, "hydrogen_bonds_accepted": 0, "angle_from_the_leaving_atom": 174}, {"atoms": "Si2–Si4", "group": "SiH₃", "length_ang": 2.358, "bond_order": 0.91, "charge": 0.32, "angle_from_the_leaving_atom": 92}, {"atoms": "Si2–O8", "group": "O", "length_ang": 1.587, "bond_order": 0.98, "charge": -1.05, "hydrogen_bonds_accepted": 2, "angle_from_the_leaving_atom": 91}]}, {"point": "saddle 6", "what": "Between the two ends of its descents, Si2–N5 breaks.", "unstable_mode_per_cm": "106i", "that_mode_mostly_changes": ["Si2–N5"], "free_energy_at_25_C_kJ_per_mol": {"ωB97M-V": -4.6, "PBE0-D3(BJ)": -8.1, "r²SCAN-D4": -12.2, "LC-ωPBE-D3(BJ)": -8.4, "ωB97M-V in C-PCM": -1.7}, "energy_without_thermal_terms_by_ωB97M-V_kJ_per_mol": -87.1, "centre": "Si2", "centre's_charge": 1.35, "centre's_neighbours": [{"atoms": "Si2–N5", "group": "NH₂(Si), which leaves", "length_ang": 2.547, "bond_order": 0.17, "charge": -0.99, "hydrogen_bonds_accepted": 0}, {"atoms": "Si2–N1", "group": "NH₃", "length_ang": 1.928, "bond_order": 0.5, "charge": -0.77, "hydrogen_bonds_accepted": 0, "angle_from_the_leaving_atom": 173}, {"atoms": "Si2–N3", "group": "NH₃", "length_ang": 1.858, "bond_order": 0.57, "charge": -0.78, "hydrogen_bonds_accepted": 0, "angle_from_the_leaving_atom": 82}, {"atoms": "Si2–Si4", "group": "SiH₃", "length_ang": 2.34, "bond_order": 0.93, "charge": 0.36, "angle_from_the_leaving_atom": 80}, {"atoms": "Si2–O8", "group": "O", "length_ang": 1.57, "bond_order": 1.06, "charge": -1.03, "hydrogen_bonds_accepted": 2, "angle_from_the_leaving_atom": 85}]}, "the products' complex"]}, "net_reaction": {"about": "That bond's reaction with the neutral reagent, between separate molecules in the continuum with no explicit water, each at 1 mol/L but for water, which is pure. Against eight measured equilibria, ωB97M-V's net reactions are 28 kJ/mol (109%) too favourable for the four in which HF replaces a borate's OH, and 6 (47%) off on average for the rest.", "smiles": "N[Si](N)([SiH3])N[SiH3] + O >> N[SiH3] + N[Si](N)(O)[SiH3]", "free_energy_at_25_C_kJ_per_mol": {"ωB97M-V": -39.8, "PBE0-D3(BJ)": -36.5, "r²SCAN-D4": -43.4, "LC-ωPBE-D3(BJ)": -34.8, "CCSD(T)": -37.1, "ωB97M-V in C-PCM": -43.3}, "energy_without_thermal_terms_by_ωB97M-V_kJ_per_mol": -25.2}, "other_saddles_or_held_points": {"about": "These are the structures' own B3LYP-D4 energies, with no thermal terms, above the reactants' complex. None is on the paths above.", "list": [{"between": ["intermediate 4", "intermediate 1"], "is_a_saddle": true, "energy_kJ_per_mol": 21.1, "changing_bonds_ang": ["O–H 1.52", "O–H 1.04", "O–H 1.14", "O–H 1.29"]}, {"between": ["intermediate 4", "intermediate 3"], "is_a_saddle": true, "energy_kJ_per_mol": 27.1, "changing_bonds_ang": ["N–H 1.40", "O–H 1.47", "O–H 1.05", "O–H 1.14"]}, {"between": ["intermediate 4", "an adduct"], "is_a_saddle": true, "energy_kJ_per_mol": 28.9, "changing_bonds_ang": ["N–H 1.17", "O–H 1.39"]}, {"between": ["intermediate 3", "an adduct"], "is_a_saddle": true, "energy_kJ_per_mol": 32.1, "changing_bonds_ang": ["N–H 1.14", "O–H 1.45", "O–H 1.19", "O–H 1.24"]}]}, "starts_in_the_search": 10640, "series": ["Si–NHSiH₃, with NH₂ or SiH₃ on the centre, in which what changes is the number of SiH₃ groups on the centre", "Si(SiH₃)(NH₂)₂–NHSiH₃ with each etchant"], "structures_ang": {"the separate cluster": ["N -1.863 0.759 1.102", "Si -0.339 0.239 0.487", "N 1.097 1.177 0.689", "Si 0.111 -1.832 1.507", "N -0.532 0.161 -1.229", "Si 0.711 0.241 -2.428", "H -2.314 1.584 0.705", "H -2.051 0.699 2.101", "H 1.603 1.142 1.572", "H 1.153 2.115 0.291", "H 0.296 -1.729 2.983", "H -1.001 -2.795 1.269", "H 1.352 -2.442 0.951", "H -1.458 -0.099 -1.568", "H 1.833 -0.691 -2.141", "H 0.105 -0.131 -3.733", "H 1.297 1.601 -2.558"], "the reactants' complex": ["N -0.187 0.843 -1.266", "Si 0.886 0.700 0.082", "N -0.218 -0.123 1.302", "Si 1.605 2.706 1.067", "N 2.158 -0.359 -0.319", "Si 3.852 -0.312 0.068", "O -0.644 -2.801 0.456", "O -1.516 -1.576 -1.831", "O -3.880 -0.760 -0.681", "O -2.759 1.032 1.063", "H 0.248 1.157 -2.136", "H -1.035 1.394 -1.115", "H -1.176 0.314 1.321", "H 0.151 -0.103 2.260", "H 0.396 3.537 1.303", "H 2.513 3.417 0.133", "H 2.296 2.475 2.361", "H 1.867 -1.182 -0.856", "H 4.239 -1.418 0.981", "H 4.672 -0.420 -1.164", "H 4.113 0.985 0.735", "H 0.191 -3.276 0.327", "H -0.356 -1.135 1.055", "H -0.928 -2.526 -0.448", "H -1.415 -1.859 -2.752", "H -0.989 -0.736 -1.735", "H -4.460 -0.353 -1.343", "H -3.096 -1.083 -1.187", "H -3.225 0.408 0.450", "H -3.302 1.055 1.865"], "saddle 1": ["N 1.021 -0.721 -2.036", "Si 0.915 0.050 -0.316", "N 0.619 -1.448 0.507", "Si 3.004 1.084 -0.086", "N -0.407 1.099 -0.603", "Si -0.666 2.741 -0.112", "O -1.676 -1.603 -2.402", "O -2.150 -1.773 0.370", "O -2.042 0.071 2.504", "O 0.533 0.930 2.061", "H 0.094 -1.143 -2.284", "H 1.728 -1.461 -2.127", "H 1.046 -2.285 0.105", "H 0.771 -1.452 1.515", "H 3.093 2.279 -0.965", "H 3.289 1.480 1.313", "H 4.038 0.108 -0.527", "H -1.155 0.705 -1.178", "H -1.559 2.880 1.065", "H -1.302 3.468 -1.241", "H 0.641 3.365 0.198", "H -1.843 -2.444 -2.854", "H -0.367 0.612 2.322", "H -2.223 -0.395 3.335", "H -1.154 -1.768 0.446", "H -2.428 -2.654 0.665", "H -1.984 -1.740 -1.477", "H -2.197 -0.597 1.798", "H 1.131 0.637 2.765", "H 1.228 -0.026 -2.763"], "intermediate 1": ["N 0.066 -0.692 -2.797", "Si 0.276 -0.358 -0.822", "N -0.486 -1.895 -0.502", "Si 2.622 -0.198 -0.995", "N -0.679 1.080 -0.970", "Si -0.999 2.322 0.193", "O 2.293 1.073 2.428", "O -3.080 -1.416 0.501", "O -1.531 -0.815 2.663", "O 0.387 -0.090 1.073", "H 0.573 -1.526 -3.112", "H 0.412 0.086 -3.369", "H -0.555 -2.577 -1.255", "H -0.204 -2.376 0.351", "H 3.091 1.181 -0.689", "H 3.301 -1.123 -0.046", "H 3.092 -0.534 -2.368", "H -1.042 1.300 -1.897", "H -1.690 3.415 -0.537", "H 0.240 2.875 0.799", "H -1.881 1.883 1.304", "H 3.114 0.560 2.503", "H 1.141 0.354 1.569", "H -2.229 -1.000 1.982", "H -3.452 -0.619 0.093", "H -2.221 -1.573 0.022", "H 2.564 1.921 2.040", "H -1.865 -0.063 3.177", "H -0.343 -0.362 1.728", "H -0.915 -0.832 -3.067"], "saddle 2": ["N 0.515 0.809 -2.681", "Si 0.838 0.183 -0.740", "N -0.049 -1.269 -1.154", "Si 3.169 0.311 -1.067", "N -0.020 1.595 -0.201", "Si -0.452 2.039 1.414", "O -0.267 -2.046 2.225", "O -2.761 -0.809 -0.640", "O -2.745 -1.507 1.951", "O 1.041 -0.438 0.972", "H 0.941 0.190 -3.379", "H 0.898 1.744 -2.857", "H -0.080 -1.561 -2.130", "H 0.130 -2.089 -0.576", "H 3.848 0.807 0.165", "H 3.742 -1.034 -1.364", "H 3.565 1.211 -2.187", "H -0.335 2.262 -0.903", "H -1.120 3.364 1.327", "H 0.725 2.172 2.312", "H -1.397 1.095 2.064", "H 0.347 -1.277 1.648", "H 1.747 -0.064 1.520", "H -2.818 -1.209 1.000", "H -2.915 0.141 -0.755", "H -1.791 -0.939 -0.848", "H -0.025 -1.998 3.166", "H -2.972 -0.725 2.479", "H -1.273 -1.814 2.152", "H -0.484 0.856 -2.910"], "intermediate 2": ["N -1.215 1.231 0.717", "Si 0.338 0.409 0.719", "N -0.486 -0.689 2.358", "Si 2.043 1.100 2.196", "N 0.522 -1.166 -0.090", "Si 1.986 -1.498 -1.007", "O -1.428 -1.185 -1.982", "O 0.948 1.193 -0.733", "O -3.236 -0.252 -0.470", "O -0.465 0.942 -3.013", "H -2.561 0.334 -0.007", "H -0.699 -1.262 -1.259", "H -1.339 -1.188 2.082", "H 0.153 -1.396 2.735", "H 2.879 2.196 1.632", "H 1.480 1.588 3.488", "H 2.957 -0.030 2.529", "H 0.261 -1.979 0.470", "H 3.181 -0.837 -0.427", "H 2.187 -2.969 -0.959", "H 1.847 -1.089 -2.423", "H -1.110 -0.371 -2.531", "H -0.749 -0.089 3.146", "H -3.862 0.353 -0.899", "H -1.230 2.095 0.175", "H -2.261 -0.860 -1.457", "H 1.264 2.101 -0.624", "H -1.661 1.408 1.618", "H 0.137 0.802 -3.761", "H 0.121 1.107 -2.222"], "saddle 3": ["N -1.222 1.272 0.720", "Si 0.319 0.447 0.714", "N -0.504 -0.671 2.324", "Si 2.068 1.044 2.177", "N 0.455 -1.145 -0.150", "Si 1.985 -1.467 -1.013", "O -1.349 -1.226 -1.926", "O 0.930 1.212 -0.739", "O -3.271 -0.299 -0.404", "O -0.462 0.978 -3.065", "H -2.603 0.315 0.013", "H -0.513 -1.201 -1.084", "H -1.375 -1.142 2.052", "H 0.119 -1.402 2.683", "H 2.986 2.053 1.582", "H 1.521 1.615 3.441", "H 2.881 -0.146 2.556", "H 0.225 -1.953 0.435", "H 3.125 -0.806 -0.343", "H 2.173 -2.937 -0.970", "H 1.876 -1.023 -2.416", "H -1.100 -0.444 -2.509", "H -0.742 -0.079 3.127", "H -3.920 0.277 -0.836", "H -1.252 2.129 0.168", "H -2.191 -0.943 -1.447", "H 1.262 2.115 -0.640", "H -1.683 1.438 1.614", "H 0.156 0.851 -3.800", "H 0.106 1.137 -2.266"], "intermediate 3": ["N -0.938 1.557 -0.551", "Si 0.269 0.425 0.562", "N 1.588 0.783 -0.516", "Si -0.124 1.771 2.461", "N 1.493 -0.838 1.601", "Si 0.635 -1.953 2.731", "O 1.267 -0.984 -2.728", "O -0.660 -0.923 0.315", "O -1.159 0.171 -3.177", "O -2.809 -0.986 -1.345", "H -1.899 1.569 -0.192", "H 2.220 -0.304 2.093", "H 1.553 1.650 -1.052", "H 1.465 -0.401 -1.949", "H 0.138 3.196 2.117", "H 0.754 1.405 3.606", "H -1.539 1.675 2.914", "H 2.004 -1.397 0.904", "H -0.535 -1.238 3.276", "H 1.576 -2.284 3.825", "H 0.259 -3.166 1.984", "H 1.975 -0.805 -3.366", "H 2.542 0.641 -0.187", "H -0.272 -0.272 -3.160", "H -0.638 2.537 -0.600", "H -1.473 -0.915 -0.251", "H -1.320 0.429 -4.097", "H -1.003 1.218 -1.528", "H -2.325 -0.657 -2.141", "H -3.045 -1.904 -1.549"], "held point 1": ["N -1.327 1.847 -0.651", "Si -0.276 0.786 0.459", "N 1.135 0.646 -0.525", "Si -0.109 1.887 2.523", "N 1.871 -0.776 2.609", "Si 1.495 -2.418 2.212", "O 0.813 -0.316 -3.185", "O -1.090 -0.600 0.634", "O -1.792 0.299 -2.984", "O -2.084 -1.922 -1.417", "H -2.227 2.091 -0.217", "H 1.753 -0.488 3.580", "H 1.575 1.534 -0.784", "H 0.961 -0.010 -2.252", "H 1.289 2.320 2.762", "H -0.571 1.007 3.623", "H -0.973 3.100 2.499", "H 2.741 -0.382 2.249", "H 0.149 -2.726 2.749", "H 2.442 -3.432 2.762", "H 1.513 -2.552 0.735", "H 1.399 0.235 -3.727", "H 1.866 0.042 -0.144", "H -0.853 0.122 -3.258", "H -0.879 2.740 -0.900", "H -1.412 -1.146 -0.147", "H -2.273 0.566 -3.782", "H -1.549 1.358 -1.554", "H -2.083 -1.201 -2.092", "H -1.503 -2.610 -1.778"], "the products' complex": ["N -0.271 1.765 -2.456", "Si -0.561 1.186 -0.537", "N -0.719 0.616 1.348", "Si -2.694 2.196 -0.557", "N -0.290 -2.581 0.515", "Si 0.333 -3.913 -0.422", "O 3.069 0.643 0.648", "O 0.765 2.094 -0.049", "O -0.342 -0.349 -1.082", "O 1.604 -0.998 2.281", "H -0.955 1.326 -3.082", "H -0.327 2.776 -2.620", "H -1.529 0.006 1.505", "H -0.839 1.421 1.971", "H -3.449 1.961 0.702", "H -3.497 1.665 -1.693", "H -2.559 3.666 -0.752", "H -1.222 -2.721 0.913", "H 0.531 -5.169 0.351", "H -0.623 -4.188 -1.521", "H 1.642 -3.490 -0.975", "H -0.365 -1.143 -0.466", "H 0.330 -2.240 1.259", "H 0.108 0.098 1.700", "H 2.311 1.221 0.411", "H 1.120 2.758 -0.658", "H 0.651 1.464 -2.792", "H 1.829 -0.854 3.212", "H 3.712 1.229 1.076", "H 2.241 -0.444 1.767"], "saddle 4": ["N 0.270 0.492 -2.756", "Si 0.848 0.138 -0.740", "N -0.081 -1.358 -0.897", "Si 3.102 0.225 -1.427", "N 0.001 1.607 -0.353", "Si -0.343 2.219 1.227", "O -0.170 -1.545 2.780", "O -2.617 -0.898 -0.220", "O -2.636 -1.311 2.168", "O 1.235 -0.249 0.942", "H 0.604 1.397 -3.100", "H -0.750 0.495 -2.867", "H -0.147 -1.783 -1.822", "H 0.190 -2.087 -0.236", "H 3.936 0.919 -0.403", "H 3.666 -1.149 -1.574", "H 3.329 0.923 -2.725", "H -0.384 2.171 -1.109", "H -1.045 3.517 1.041", "H 0.881 2.470 2.033", "H -1.227 1.340 2.034", "H 0.373 -1.077 2.081", "H 1.935 0.273 1.359", "H -2.653 -1.080 1.035", "H -2.809 0.036 -0.408", "H -1.633 -1.052 -0.508", "H 0.122 -2.469 2.768", "H -2.982 -0.538 2.646", "H -1.645 -1.412 2.440", "H 0.630 -0.213 -3.408"], "intermediate 4": ["N -0.626 -1.173 0.694", "Si 1.006 -0.150 0.095", "N 2.614 0.839 -0.614", "Si 2.403 -1.352 1.572", "N 0.301 1.363 0.622", "Si -0.730 1.706 1.992", "O -1.315 -2.098 -2.388", "O 0.797 -0.663 -1.463", "O -2.915 -0.354 -1.026", "O -1.608 1.984 -1.552", "H -0.522 -2.158 0.423", "H -0.788 -1.194 1.706", "H 2.346 1.517 -1.337", "H 3.141 1.360 0.095", "H 3.383 -2.172 0.806", "H 1.644 -2.261 2.472", "H 3.181 -0.404 2.417", "H 0.898 2.171 0.434", "H -0.343 0.899 3.179", "H -2.145 1.388 1.681", "H -0.596 3.148 2.299", "H -2.032 -1.567 -1.963", "H 3.276 0.198 -1.065", "H -1.408 -2.990 -2.021", "H -1.504 -0.858 0.247", "H -0.892 1.812 -0.900", "H 0.036 -1.234 -1.738", "H -3.878 -0.263 -0.976", "H -1.167 1.968 -2.415", "H -2.560 0.536 -1.276"], "saddle 5": ["N 1.340 -0.738 -1.213", "Si -0.221 0.367 -0.418", "N -1.674 1.534 0.415", "Si 0.343 2.094 -1.933", "N 0.644 0.328 1.182", "Si 2.104 1.296 1.495", "O 0.937 -2.097 1.881", "O -1.247 -0.820 -0.715", "O -3.835 -0.552 -1.141", "O -0.754 -3.118 0.311", "H 1.106 -0.976 -2.182", "H 0.869 -0.997 1.546", "H -1.360 2.439 0.784", "H -2.405 1.733 -0.275", "H 0.437 1.534 -3.309", "H -0.650 3.201 -1.941", "H 1.674 2.672 -1.598", "H -0.026 0.553 1.929", "H 1.794 2.742 1.414", "H 2.583 0.954 2.853", "H 3.114 0.936 0.478", "H 0.285 -2.624 1.255", "H -2.146 1.047 1.185", "H -2.852 -0.645 -0.955", "H 2.277 -0.321 -1.233", "H 1.838 -2.422 1.706", "H -4.253 -0.544 -0.268", "H 1.434 -1.634 -0.723", "H -0.376 -3.703 -0.363", "H -0.981 -2.238 -0.168"], "intermediate 5": ["N 0.217 1.893 -0.795", "Si 0.568 0.367 0.237", "N 2.442 0.370 -0.505", "Si 1.395 0.865 2.388", "N -1.396 0.555 0.881", "Si -1.916 -0.953 1.723", "O -1.599 -1.432 -2.210", "O 0.242 -1.053 -0.394", "O -1.858 1.242 -2.554", "O 1.691 -3.183 0.232", "H -0.134 2.674 -0.225", "H -1.992 0.689 0.053", "H 2.429 0.210 -1.519", "H 2.966 -0.418 -0.110", "H 2.160 2.141 2.327", "H 2.323 -0.210 2.826", "H 0.309 1.010 3.391", "H -1.558 1.388 1.461", "H -2.453 -1.881 0.714", "H -2.965 -0.578 2.699", "H -0.746 -1.506 2.434", "H -2.363 -1.840 -1.776", "H 3.010 1.211 -0.345", "H -1.834 0.249 -2.513", "H 1.021 2.264 -1.314", "H -0.906 -1.329 -1.484", "H -1.717 1.467 -3.486", "H -0.536 1.695 -1.510", "H 2.048 -3.525 -0.600", "H 1.153 -2.382 -0.030"], "saddle 6": ["N -1.486 1.967 -0.761", "Si -0.239 0.874 0.223", "N 0.993 0.993 -1.162", "Si 0.276 2.321 1.990", "N 1.639 -0.452 1.321", "Si 1.626 -2.090 0.662", "O -1.797 -1.476 2.664", "O -1.055 -0.465 0.300", "O 0.022 -0.457 -3.319", "O -1.667 -1.928 -1.795", "H -2.340 2.108 -0.206", "H 1.379 -0.447 2.311", "H 0.680 0.429 -2.005", "H 1.930 0.659 -0.912", "H 1.673 2.796 1.830", "H 0.147 1.580 3.268", "H -0.640 3.491 2.003", "H 2.553 0.009 1.264", "H 1.468 -2.008 -0.808", "H 0.517 -2.844 1.280", "H 2.907 -2.785 0.950", "H -1.499 -1.117 1.784", "H 1.124 1.958 -1.494", "H -1.231 -2.247 2.815", "H -1.155 2.905 -1.024", "H -1.486 -1.380 -0.972", "H 0.676 -1.043 -3.731", "H -1.790 1.506 -1.629", "H -0.618 -1.061 -2.857", "H -2.606 -1.795 -1.993"]}, "run_times": ["search by a learned potential (OrbMol-v2) plus a model of solvation (30 atoms): 894 s on 32 vCPUs (AMD EPYC).", "convergence of saddles, with the descents to their ends, by B3LYP-D4 in C-PCM water, in PySCF, 11 runs (30 atoms): 377 to 989 s each on 8 vCPUs (AMD EPYC, Intel Xeon).", "relaxation of the lowest candidates by B3LYP-D4 in C-PCM water, in PySCF, 8 runs (30 atoms): 368 to 743 s each on 8 vCPUs (AMD EPYC, Intel Xeon).", "vibrations by B3LYP-D4 in C-PCM water, in PySCF, 14 runs (30 atoms): 469 to 803 s each on 32 vCPUs (AMD EPYC, Intel Xeon).", "def2-TZVPD single points in PySCF, in four functionals in SMD water, and in ωB97M-V also in C-PCM and a vacuum, 23 runs (3 to 30 atoms): 18 to 1,688 s each on 4 vCPUs (AMD EPYC, Intel Xeon).", "search by a learned potential (OrbMol-v2) plus a model of solvation, 3 runs (13 to 17 atoms): 105 to 310 s each on 16 vCPUs (AMD EPYC, Intel Xeon).", "relaxation of the lowest candidates by B3LYP-D4 in C-PCM water, in PySCF, 5 runs (3 to 17 atoms): 17 to 209 s each on 4 vCPUs (AMD EPYC).", "vibrations by B3LYP-D4 in C-PCM water, in PySCF (17 atoms): 169 s on 16 vCPUs (AMD EPYC).", "vibrations by B3LYP-D4 in C-PCM water, in PySCF, 4 runs (3 to 13 atoms): 7 to 231 s each on 4 vCPUs (AMD EPYC, Intel Xeon).", "search by a learned potential (OrbMol-v2) plus a model of solvation, 2 runs (3 to 7 atoms): 10 to 22 s each on 4 vCPUs (AMD EPYC)."]}